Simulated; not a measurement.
{"material": "amorphous Sr₄₀Al₃₀Si₃₀ oxide", "nominal_atomic_percent": {"Al": 12.24, "O": 59.18, "Si": 12.24, "Sr": 16.33}, "how_its_cells_were_made": "The learned potential PET-MAD-S 1.6 cooled 6 melts of about 98 atoms (starting temperature 3500 to 4200 K) at 78 to 93 K/ps, with its pressure corrected to DFT's, to 45% of their starting temperature, and then to 300 K in a few ps. VASP, in r²SCAN+rVV10 without spin, then relaxed each glass's atoms and volume at 0 K. Springs kept the hot anions from pairing. So fast a quench leaves more disorder than a real glass has, and the composition may really crystallise or unmix.", "cell": "Number 5 of 6. One cell's values scatter about the glass's.", "atoms_in_the_cell": {"Al": 12, "O": 58, "Si": 12, "Sr": 16}, "structure": {"method": "A learned potential's quench, last relaxed in r²SCAN+rVV10 by our DFT code.", "cubic_cell_side_angstrom": 11.439, "positions_angstrom": {"Al": [[3.5, 7.52, 8.76], [9.76, 2.14, 10.37], [2.37, 3.41, 5.18], [2.48, 0.43, 6.79], [5.75, 9.12, 7.33], [4.43, 9.96, 4.86], [6.61, 9.31, 2.91], [0.7, 5.91, 0.31], [9.52, 11.08, 8.57], [11.22, 10.19, 6.24], [4.2, 1.58, 5.13], [3.77, 5.93, 11.42]], "O": [[10.36, 3.63, 9.66], [3.01, 2.14, 6.52], [2.45, 4.74, 3.74], [9.19, 7.61, 9.44], [6.58, 9.17, 1.13], [0.59, 8.67, 5.84], [10.65, 10.85, 2.34], [5.88, 1.75, 5.1], [10.44, 9.86, 7.75], [10.47, 0.88, 9.39], [7.93, 3.84, 7.79], [10.83, 6.86, 0.95], [6.83, 7.72, 3.59], [3.65, 6.03, 9.65], [4.52, 6.5, 4.19], [1.58, 9.56, 2.37], [4.98, 9.93, 3.21], [2.09, 7.61, 7.68], [8.41, 0.58, 7.63], [4.07, 11.3, 10.66], [3.33, 8.96, 9.78], [9.46, 3.21, 5.02], [2.28, 6.45, 0.79], [7.44, 8.74, 7.78], [0.4, 4.25, 0.9], [3.06, 2.24, 3.98], [3.29, 8.95, 5.65], [5.76, 2.68, 8.9], [7.67, 6.76, 0.76], [3.49, 4.64, 5.99], [11.03, 2.88, 2.93], [4.88, 7.68, 7.73], [0.4, 5.76, 10.02], [6.67, 6.08, 5.73], [1.54, 3.25, 9.54], [5.12, 10.39, 8.38], [7.03, 4.78, 10.05], [1.49, 0.65, 1.53], [5.0, 7.15, 0.47], [2.09, 6.76, 5.17], [10.12, 10.6, 4.89], [5.92, 9.79, 5.75], [9.99, 8.46, 3.12], [4.22, 4.34, 0.5], [10.45, 2.02, 0.51], [0.38, 10.2, 0.03], [9.17, 4.18, 1.4], [0.14, 4.73, 7.68], [8.02, 2.34, 10.17], [6.75, 8.19, 10.17], [0.84, 0.13, 6.27], [2.64, 11.26, 8.42], [6.68, 5.12, 3.35], [0.62, 3.14, 5.23], [8.09, 10.3, 3.26], [3.59, 11.41, 5.44], [8.53, 10.17, 9.82], [10.82, 5.35, 4.03]], "Si": [[0.37, 4.31, 9.21], [0.72, 10.65, 1.53], [9.7, 10.0, 3.43], [2.08, 8.07, 6.13], [10.81, 3.79, 4.34], [3.25, 5.7, 4.76], [3.77, 10.46, 9.31], [6.5, 7.76, 0.31], [10.55, 3.36, 1.42], [8.03, 8.71, 9.27], [6.17, 6.38, 4.24], [7.18, 3.41, 9.18]], "Sr": [[6.49, 0.47, 9.65], [6.52, 4.4, 1.03], [8.93, 6.28, 2.85], [2.55, 3.29, 1.78], [10.15, 2.64, 7.26], [3.63, 3.79, 8.47], [1.29, 0.84, 10.42], [7.58, 0.06, 5.5], [9.27, 5.58, 10.78], [9.82, 8.95, 0.42], [0.79, 0.9, 3.92], [6.74, 6.24, 8.07], [7.16, 3.71, 5.41], [0.77, 7.3, 3.1], [11.13, 7.21, 7.94], [3.7, 9.42, 1.01]]}}, "density": {"method": "The volume that VASP's r²SCAN+rVV10 gave after the learned potential's quench.", "known_error": "It was 4% from the measured density (root mean square) in 45 oxide glasses and dense films.", "g_per_cm3": 3.32}, "thermal_conductivity": {"method": "Calculated by the harmonic theory of Allen and Feldman, in r²SCAN+rVV10 without spin, by our plane-wave PAW DFT code. That relaxed the cell's atoms again at its volume, to 0.003 eV/Å, and found its force constants by perturbation theory, at 500 eV and Γ. They were interpolated to 4×4×4 wavevectors, with the long-ranged forces of the Born charges. A mode's diffusivity sums its couplings to the others by the heat flux, and we gave that sum's delta function a Gaussian's standard deviation of 1.2 meV, which is four spacings of the lower half of the modes. The modes have Bose–Einstein statistics, and the structure is frozen at every temperature. Anharmonicity, the long free paths of sound waves, any electrons' heat and a film's interfaces are left out.", "known_error": "It usually reads low, and it failed its check on films. For about 55 bulk oxide glasses at room temperature, it gave a median 0.8 of the measured value, and 0.65 to 1.1 for eight in ten. About a quarter of those were measured as diffusivities, which we multiplied by our own heat capacities. For 19 oxide and nitride films the median was 0.8 too, but that range was 0.5 to 1.6, and it predicted the changes between one laboratory's films no better than assuming none. In–Zn and In–Ga–Zn oxides read 0.45 to 0.75, and no oxide of Hf or Zr could be checked. Other temperatures are nearly unchecked, and the cold values can be much lower still, as Si₃N₄'s was at 100 K.", "at_300_k_w_per_m_k": 0.62, "along_x_y_and_z_at_300_k_w_per_m_k": [0.675, 0.62, 0.564], "by_temperature_w_per_m_k": {"100 K": 0.358, "150 K": 0.466, "200 K": 0.536, "250 K": 0.584, "300 K": 0.62, "400 K": 0.666, "500 K": 0.694, "600 K": 0.712}}, "dielectric_response": {"method": "Perturbation theory in r²SCAN+rVV10 by our DFT code, on a shifted 2×2×2 mesh, with the ions' part from the harmonic modes at Γ. One soft mode can dominate that part in a cell.", "known_error": "These weren't themselves checked against measurements. In 356 oxide cells both constants were a median 2% above those of a method in VASP, whose static constant erred by about 25% against measured oxides. That one was 1.6 to 1.8 times too high for five of nine films with much La or Zr, and only 0.4 to 0.6 of the four highest measured constants, those of Nb₂O₅, SrTa₂O₆, LaLuO₃ and a bismuth borate.", "electronic_dielectric_constant": 2.58, "static_dielectric_constant": 8.06, "mean_born_charges_e": {"Al": 2.53, "O": -1.78, "Si": 2.91, "Sr": 2.38}}, "run_times": ["r²SCAN+rVV10 relaxation, perturbation theory with a field and Allen–Feldman sums in our DFT code (98 atoms): 466 s on 16 vCPUs (AMD EPYC)."]}